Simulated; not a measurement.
{"formula": "NiSe", "space_group": "P4_2/mnm", "property": "relaxed structure and formation energy", "method": {"name": "r²SCAN", "program": "dft", "known_error": "On compounds other than oxides and halides in our tests, it missed measured formation enthalpies by 0.06 eV per atom and volumes by 1.6% on average. Its competing phases and elements may have used any of our builds. Put on one zero, their energies agreed within 0.13 meV per atom in nine of ten, but about one magnetic run in fifty ended in another state."}, "notes": ["A learned potential took the relaxation's first steps, and DFT finished it. No distortion of lower symmetry was looked for, except any that an order of spins or orbitals brings, so the crystal may be unstable against one.", "The hull is built from a list of measured and predicted phases of these elements, in the same method. Most of those were relaxed by a learned potential and then loosely by DFT, which in a few left the potential's cell as it was.", "In our tests the cohesive energies of 22 transition metals missed by 0.4 eV per atom on average, and a compound carries its elements' errors in proportion.", "The states at the Fermi level are averaged over about 0.1 eV.", "The formation energy is relative to ferromagnetic fcc Ni and trigonal Se."], "structure": {"cell": {"a": 6.446, "c": 3.61}, "sites": [["Ni", "4f", 0.1372, 0.1372, 0], ["Se", "4g", 0.2097, 0.7903, 0]], "relaxed_in": "r²SCAN", "before_relaxation": {"source": "a calculated one from the Alexandria database", "space_group": "P4_2/mnm", "cell": {"a": 6.459, "c": 3.714}, "sites": [["Ni", "4f", 0.1392, 0.1392, 0], ["Se", "4g", 0.2107, 0.7893, 0]]}}, "values": {"formation_energy_eV_per_atom": -0.288, "energy_above_hull_meV_per_atom": 60, "cohesive_energy_eV_per_atom": 3.88, "band_gap_eV": 0.0, "states_at_fermi_level_per_eV_per_atom": 0.69, "unenhanced_sommerfeld_coefficient_mJ_per_K2_per_mol_of_atoms": 1.63, "density_g_per_cm3": 6.1, "volume_Å3_per_atom": 18.75, "magnetic_order": "none", "dimensions_of_bonding": 3, "is_polar": false, "nearest_neighbours_Å": {"Ni–Se": 2.28}, "neighbours": {"Ni": "4 Se at 2.28 Å and 1 Ni at 2.50 Å [NiSe₄ tetrahedron, angles 105 to 114°]", "Se": "4 Ni at 2.28 Å"}, "lowest_mixture_of_other_formulas": [{"formula": "Ni3Se4", "space_group": "Fd-3m", "share_of_atoms": 0.583, "formation_energy_eV_per_atom": -0.368, "structure_is_from": "the Materials Project"}, {"formula": "Ni3Se2", "space_group": "R32", "share_of_atoms": 0.417, "formation_energy_eV_per_atom": -0.289, "structure_is_from": "the Materials Project"}], "energy_above_that_mixture_meV_per_atom": 47}, "measured": ["Measured on NiSe (phase not stated): cohesive energy 728 kJ/mol (heats of formation).", "Measured on NiSe (phase not stated): cohesive energy 728 kJ/mol, or 3.77 eV per atom (heats of formation).", "Measured on NiSe (phase not stated): cohesive energy 3.77 eV per atom (heats of formation).", "Measured on NiSe (phase not stated): density 7.2 g/cm³ (300 K).", "Measured on NiSe (phase not stated): formation enthalpy -74.9 kJ/mol (298 K).", "Measured on NiSe (phase not stated): formation enthalpy -14.7 kcal/mol (precipitated).", "Measured on NiSe (P63/mmc): volume 15.51 Å³/atom (diffraction).", "Measured on NiSe (P63/mmc): volume 15.55 Å³/atom (diffraction)."], "notes_on_the_results": {"notes": ["Through its 4 Se, Ni shares an edge with 1 Ni, and corners with 10 Ni (Ni–Se–Ni 105 to 121°).", "The crystal lies 60 meV per atom above another structure of this formula, a measured one (COD 1538817) in space group P6_3/mmc. That structure has a formation energy of −0.348 eV per atom and 16.1 Å³ per atom, and is listed with 4 atoms in its primitive cell. On its own mesh of k-points, that structure's gap is 0.3 eV in r²SCAN (a full calculation may find another magnetic order, and a gap that differs by about 1 eV).", "No lower state came from starting with parallel or opposed spins. The first, coarse run had moments, which died in the relaxation."]}, "run_times": {"relaxation_and_ground_state": ["The learned potential PET-OMat, first guess at the structure, which DFT may not use (8 atoms): 8 s on 4 vCPUs (AMD EPYC).", "r²SCAN single point, 10 runs (8 atoms): from 8 s (72 k-points, spin-polarised) to 31 s (300 k-points, spin-polarised, light settings) on 4 vCPUs (Intel Xeon), summing to 2.8 min.", "r²SCAN single point, 3 runs (16 atoms, spin-polarised, light settings): from 14 s to 20 s (both of those: 192 k-points) on 16 vCPUs (Intel Xeon), summing to 51 s.", "r²SCAN relaxation, 3 runs (8 atoms, 6 steps): from 12 s (576 k-points) to 21 s (252 k-points, spin-polarised) on 16 vCPUs (Intel Xeon), summing to 46 s.", "r²SCAN single point with band energies (8 atoms, 300 k-points, bands at 160 k-points): 17 s on 4 vCPUs (Intel Xeon).", "Together these used 39 vCPU-minutes."]}}